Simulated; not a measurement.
{"formula": "ZnCoF6", "space_group": "R-3", "property": "electric field gradients and quadrupole couplings", "method": {"name": "r²SCAN+U (U = 2.3 eV on Co)", "program": "dft", "known_error": "In our tests on 74 crystals, none a known magnet or with a U, 83 quadrupole couplings lay typically 10% from the measured ones, but small ones can be far off, and in four salts with nearly degenerate d orbitals Fe's Mössbauer splittings were mostly 1.6 to 3 times too large."}, "notes": ["The gradients are for atoms at rest. Vzz is the tensor's principal value of largest size. A coupling is the size of eQVzz/h, for the isotope's tabulated quadrupole moment Q (Stone, IAEA, INDC(NDS)-0833, 2021).", "The gradients are those of the magnetic state, whose order, uneven filling of the orbitals or slight distortion can give a site a gradient or an asymmetry that the structure's symmetry forbids. Where it makes a site's atoms differ, the largest is given. An NQR line leaves out the hyperfine field of that order, which would split it.", "The remaining notes are on the crystal's structure and ground state.", "In our tests on five chlorides and bromides, the gap in r²SCAN with a U was up to 1.5 eV too narrow. We have tested no fluoride, whose gap may be several eV too narrow.", "r²SCAN+U can choose the wrong magnetic order, or give one to a crystal that really has none."], "caution": "The crystal's structure or ground state is in some doubt; see the notes after the results.", "structure": {"cell": {"a": 4.887, "c": 13.047}, "sites": [["Zn", "3a", 0, 0, 0], ["Co", "3b", 0, 0, 0.5], ["F", "18f", 0.0201, 0.3097, 0.5787]], "relaxed_in": "r²SCAN+U (U = 2.3 eV on Co)", "starting_structure": "a calculated one from the Materials Project"}, "values": {"sites": {"Zn": {"Vzz_1e21_V_per_m2": -0.7, "asymmetry": 0.0, "isotope": "67Zn", "quadrupole_coupling_size_MHz": 2.06, "highest_NQR_line_MHz": 0.618}, "Co": {"Vzz_1e21_V_per_m2": 14.0, "asymmetry": 0.0, "Vzz_axis": "along c", "isotope": "59Co", "quadrupole_coupling_size_MHz": 142, "highest_NQR_line_MHz": 30.4}, "F": {"Vzz_1e21_V_per_m2": 20.0, "asymmetry": 0.12}}}, "ground_state": {"method": "r²SCAN+U", "program": "dft", "energy_above_hull_meV_per_atom": 0, "magnetic_order": "antiferromagnetic"}, "notes_on_the_results": {"notes": ["By Löwdin's projections, Co's d orbitals hold 6.80 electrons, and dxy + dx²−y² − (dxz + dyz)/2 − dz² is +0.44, with z along the axis of Vzz. These counts move charge from anions to cations, so they compare only between sites with like neighbours, and to about 0.03 electron. A positive imbalance makes Vzz more positive, but uneven p orbitals, which aren't counted, often outweigh it.", "The remaining notes are on the crystal's structure and ground state.", "The electrons with a U may settle in several states, and this is the lowest that a search found in this cell."]}, "run_times": {"this_property": ["r²SCAN+U single point with electric field gradients (16 atoms, 256 k-points, spin-polarised): 7 s on 16 vCPUs (AMD EPYC).", "r²SCAN+U single point (16 atoms, 256 k-points, spin-polarised): 24 s on 4 vCPUs (AMD EPYC).", "Together these used 3.5 vCPU-minutes."]}}